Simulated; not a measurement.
{"formula": "Cu2AsO5", "space_group": "Cmcm", "property": "Bader charges", "method": {"name": "r²SCAN, with Bader's analysis of the density", "program": "our DFT code", "known_error": "In our tests on over 100 crystals, our DFT code's and VASP's mean charges of an element differed by 0.01 e in the median, and by about 0.3 e at most, in perchlorates, where our DFT code's match a calculation with all the electrons."}, "notes": ["Sites are numbered by element in the order of the structure's list, and are given only where an element's atoms differ by 0.05 e or more.", "A Bader charge is not an oxidation state: in a salt it's usually smaller, and in an alloy it also counts how the atoms share the space.", "Our own script averages the atoms' charges, and gives any maximum of the density on a bond between two like atoms of a non-metal or metalloid to those atoms.", "The remaining notes are on the crystal's structure and ground state.", "r²SCAN can choose the wrong magnetic order, or give one to a crystal that really has none."], "caution": "The crystal's structure or ground state is in some doubt; see the notes after the results.", "structure": {"cell": {"a": 3.804, "b": 9.699, "c": 9.286}, "sites": [["Cu", "8f", 0, 0.1436, 0.077], ["As", "4c", 0, 0.8116, 0.25], ["O", "4c", 0, 0.2643, 0.25], ["O", "8f", 0, 0.064, 0.6146], ["O", "8f", 0, 0.3192, 0.6018]], "relaxed_in": "r²SCAN", "starting_structure": "a calculated one from the Alexandria database"}, "values": {"mean_charges_e": {"Cu": 1.36, "As": 2.81, "O": -1.11}, "charges_of_unlike_sites_e": {"O1": -1.16, "O2": -1.1, "O3": -1.08}, "mean_basin_volumes_Å3": {"Cu": 8.6, "As": 6.3, "O": 12.4}}, "ground_state": {"method": "r²SCAN", "program": "our DFT code", "energy_above_hull_meV_per_atom": 113, "magnetic_order": "antiferromagnetic"}, "notes_on_the_results": {"notes": ["The remaining notes are on the crystal's structure and ground state.", "Another structure of this formula, one from the Materials Project in space group P2_1/c, lies 75 meV per atom below the crystal.", "Without a U, the gap in r²SCAN of a compound with moments on an open d shell can be several times too narrow."]}, "run_times": {"this_property": ["Our DFT code, r²SCAN single point with Bader charges (32 atoms, 108 k-points, spin-polarised): 70 s on 16 vCPUs (Intel Xeon)."]}}